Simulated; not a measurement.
{"molecule": "Sn(allyl)2", "what": "The cross section and rate for the ionisation of bis(allyl)tin by electrons, with its polarisability, in the gas", "formula": "C6H10Sn", "ligands": {"allyl": "allyl"}, "about": "Each species is calculated as one molecule in vacuum, in its lowest form found. Molecules are chosen to fill series, and some have never been made.", "series": ["The ions of M(allyl)2, in the gas", "The ions of SnX2, in the gas"], "method": {"structure": "The lowest form found of the neutral, a singlet, from starts that the learned potential OrbMol-v2 proposed. It was relaxed in ωB97X-D3(BJ), in PySCF.", "cross_section": "The binary-encounter-Bethe (BEB) model of Kim and Rudd (Phys. Rev. A 50, 3954), a formula with no fitted constant, on the binding and kinetic energies of Hartree–Fock orbitals from PySCF 2.15.1. Those are in def2-TZVP. The level with the largest share (94%) of the orbital that ωB97X-D3(BJ)'s ion lacks is moved to ωB97M-V's vertical ionisation energy, as is any that lies above that, and the others keep Hartree–Fock's energies, which are often too deep. The rates depend strongly on those levels, so they're rougher than the peak. It's the total over all the ions that a collision gives, but leaves out excitation followed by autoionisation. Orbitals of like energies are listed together. Atoms beyond Ne have that basis uncontracted, and SBKJC core potentials, after Huo and Kim (Chem. Phys. Lett. 319, 576). Ionisation from those cores is left out.", "on_G₀W₀'s_levels": "The same sum, on ωB97X-D3(BJ)'s orbitals in that basis, with their binding energies from PySCF's G₀W₀ (density-fitted, by analytic continuation), and with no level moved. Each estimates a band of the photoelectron spectrum, without spin–orbit coupling, though beyond about 20 eV a real band often breaks up into satellites. Levels that DFT puts deeper than 40 eV only keep DFT's energies, and are marked so. A level's make-up is Löwdin's, in the free atoms' orbitals.", "dipole_and_polarisability": "ωB97M-V without its VV10 term, in PySCF, with all electrons in x2c-TZVPPall and diffuse functions. The polarisability is the electronic part alone, from the dipole in small static fields."}, "checks_against_measurements": ["On 13 measured peak cross sections of main-group molecules (etchants, CO2 and halides of Si, Ga, Ge and Sn), BEB on Hartree–Fock's levels is off by a mean of 1.54 Å² (20.6%), and it misses the limits that were set beforehand (20% in values, 50% in their differences, and 85% of those with the right sign). Its mean signed error is -9.8%, and its largest is 3.71 Å². Its differences between related molecules are 38% off, and 10 of the 11 that are clearly not zero have the right sign. On those 13, BEB on G₀W₀'s levels is off by 22.7%, and misses the limits too. On 7 more (alcohols, oxides of nitrogen and C2H2), which are too few to judge, the two are off by 12.5% and 20.6%, or 16.1% and 19.5% with a rough value for SiMe4.", "The rates, and the cross sections away from the peak, aren't checked.", "On 240 measured photoelectron bands up to 20 eV, of 50 small closed-shell molecules with no metal (matched in order), G₀W₀ is off by a mean of 0.24 eV (1.6%) and at most 1.0 eV, which passes the limit of 3% that was set beforehand. On 58 measured first bands of closed shells, many with heavy atoms, G₀W₀ is off by a mean of 0.15 eV (1.3%) and at most 0.5 eV, which passes the limit of 3% that was set beforehand. Radicals' aren't checked.", "On 16 measured polarisabilities (of hydrides, halides, three metallocenes and OsO4), ωB97M-V is off by a mean of 0.31 Å³ (3.6%), which passes the limit of 6% that was set beforehand, as do its trends. It had no case like this one, so this counts as unchecked."], "vertical_ionisation_energy_eV": {"ωB97M-V": 7.69, "PBE0-D3(BJ)": 7.51, "r²SCAN-D4": 7.44, "B2GP-PLYP-D3(BJ)": 7.65, "CCSD(T)": 7.77}, "Hartree–Fock_orbitals_[binding_eV,kinetic_eV,electrons]": [[7.8, 20.4, 2, "moved to the ionisation energy"], [8.7, 23.5, 2], [9.7, 22.8, 2], [11.7, 26.6, 2], [13.2, 30.1, 2], [14.2, 29.5, 4], [14.8, 31.9, 2], [15.7, 31.0, 2], [16.1, 19.1, 2], [16.4, 31.2, 2], [17.1, 26.5, 2], [18.1, 26.4, 2], [20.3, 32.1, 2], [21.0, 32.0, 2], [24.7, 36.5, 2], [25.3, 37.6, 2], [28.6, 39.3, 2], [30.0, 37.4, 2], [305.7, 435.9, 12]], "BEB_cross_section_Å²": {"8 eV": 0.0988, "10 eV": 1.1, "12 eV": 2.5, "15 eV": 4.7, "20 eV": 8.8, "30 eV": 14.6, "50 eV": 18.9, "70 eV": 19.4, "100 eV": 18.4, "200 eV": 14.1, "500 eV": 8.07, "1000 eV": 4.84}, "its_peak": {"eV": 66, "Å²": 19.4}, "BEB_rate_coefficient_for_Maxwellian_electrons_m³_per_s": {"kT = 2 eV": {"value": 1.3e-15, "with_the_methods'_highest_and_lowest_ionisation_energies": [1.3e-15, 1.4e-15]}, "kT = 3 eV": {"value": 7.4e-15, "with_the_methods'_highest_and_lowest_ionisation_energies": [7.2e-15, 7.9e-15]}, "kT = 5 eV": {"value": 3.6e-14, "with_the_methods'_highest_and_lowest_ionisation_energies": [3.6e-14, 3.8e-14]}, "kT = 10 eV": {"value": 1.6e-13, "with_the_methods'_highest_and_lowest_ionisation_energies": [1.6e-13, 1.6e-13]}}, "on_G₀W₀'s_levels": {"G₀W₀_levels_[binding_eV,kinetic_eV,electrons,make-up]": [[7.8, 22.8, 2, "52% C 2p, 29% Sn 5p"], [8.6, 24.8, 2, "75% C 2p, 20% Sn 5p"], [9.7, 24.0, 2, "62% C 2p, 23% Sn 5s"], [11.0, 28.2, 2, "84% C 2p"], [12.3, 30.4, 2, "56% C 2p, 41% H 1s"], [13.1, 30.2, 4, "59% C 2p, 36% H 1s"], [13.5, 32.9, 2, "67% C 2p, 31% H 1s"], [14.4, 31.6, 2, "72% C 2p, 24% H 1s"], [14.8, 21.8, 2, "63% C 2p"], [14.9, 31.4, 2, "70% C 2p, 25% H 1s"], [15.5, 25.1, 2, "65% C 2p, 20% H 1s"], [16.4, 25.9, 2, "63% C 2p, 26% H 1s"], [18.2, 32.7, 2, "37% C 2p, 33% H 1s"], [18.7, 32.3, 2, "38% C 2p, 32% H 1s"], [21.6, 37.9, 4, "48% C 2s, 24% C 2p"], [24.5, 39.8, 2, "68% C 2s"], [25.5, 37.7, 2, "64% C 2s"], [279.7, 435.5, 12, "99% C 1s", "DFT's"]], "BEB_cross_section_Å²": {"8 eV": 0.0501, "10 eV": 1.01, "12 eV": 2.44, "15 eV": 5.04, "20 eV": 9.89, "30 eV": 16.4, "50 eV": 20.9, "70 eV": 21.4, "100 eV": 20.2, "200 eV": 15.4, "500 eV": 8.78, "1000 eV": 5.26}, "its_peak": {"eV": 64, "Å²": 21.4}, "BEB_rate_coefficient_for_Maxwellian_electrons_m³_per_s": {"kT = 2 eV": 1.3e-15, "kT = 3 eV": 7.7e-15, "kT = 5 eV": 4e-14, "kT = 10 eV": 1.7e-13}, "agreement": "Its first level, at 7.82 eV, is 2% above ωB97M-V's vertical ionisation energy. Its peak is 10% above that on Hartree–Fock's levels, and its rate at kT = 3 eV is 4% above theirs."}, "in_ωB97M-V": {"dipole_moment_D": 0.62, "mean_polarisability_Å³": 18.2}, "atoms_in_ωB97X-D3(BJ)_Å": "Sn 0.000 0.000 0.000; C -0.195 -3.567 -2.028; C 0.568 -2.809 -1.228; C 0.168 -2.214 0.075; H -1.209 -3.864 -1.736; H 0.173 -3.933 -2.991; H 1.583 -2.565 -1.574; H 0.941 -2.400 0.840; H -0.781 -2.636 0.444; C -2.352 0.192 -0.460; C -1.729 -0.379 -1.588; C -0.648 0.226 -2.271; H -3.091 -0.393 0.094; H -2.449 1.280 -0.383; H -1.859 -1.455 -1.747; H -0.613 1.317 -2.368; H -0.141 -0.347 -3.051", "run_times": ["ωB97X-D3(BJ) relaxations of a neutral species, with its vibrations, and its single points in four functionals and with spin–orbit coupling, and its ions at that structure, its Hartree–Fock orbitals and its dipole in small fields, in PySCF (17 atoms): 732 s on 8 vCPUs (Intel Xeon).", "ωB97X-D3(BJ) single points of a neutral and its cation, with the neutral's Hartree–Fock orbitals and G0W0 levels, in PySCF (17 atoms): 100 s on 8 vCPUs (Intel Xeon)."]}